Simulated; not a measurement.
{"formula": "InPO4", "space_group": "I-4", "property": "relaxed structure and formation energy", "method": {"name": "r²SCAN", "program": "dft", "known_error": "On oxides and halides in our tests, it missed measured formation enthalpies by 0.07 eV per atom and volumes by 1% on average. Its competing phases and elements may have used any of our builds. Put on one zero, their energies agreed within 0.13 meV per atom in nine of ten, but about one magnetic run in fifty ended in another state."}, "notes": ["A learned potential took the relaxation's first steps, and DFT finished it. No distortion of lower symmetry was looked for, except any that an order of spins or orbitals brings, so the crystal may be unstable against one.", "The hull is built from a list of measured and predicted phases of these elements, in the same method. Most of those were relaxed by a learned potential and then loosely by DFT, which in a few left the potential's cell as it was.", "The gap in r²SCAN is typically 20 to 30% too narrow, by our tests."], "values": {"formation_energy_eV_per_atom": -2.131, "energy_above_hull_meV_per_atom": 122, "cohesive_energy_eV_per_atom": 4.99, "band_gap_eV": 4.09, "gap_is_direct": false, "least_direct_gap_eV": 4.46, "density_g_per_cm3": 3.35, "volume_Å3_per_atom": 17.31, "magnetic_order": "none", "dimensions_of_bonding": 3, "is_polar": false, "nearest_neighbours_Å": {"P–O": 1.54, "In–O": 2.03}, "neighbours": {"In": "4 O at 2.03 Å [InO₄ tetrahedron, angles 106 to 118°]", "P": "4 O at 1.54 Å", "O": "1 P at 1.54 Å and 1 In at 2.03 Å (P–O–In 129°)"}, "lowest_mixture_of_other_formulas": [{"formula": "In4(P2O7)3", "space_group": "P2_1/c", "share_of_atoms": 0.861, "formation_energy_eV_per_atom": -2.249, "structure_is_from": "the Materials Project"}, {"formula": "In2O3", "space_group": "Ia-3", "share_of_atoms": 0.139, "formation_energy_eV_per_atom": -1.851, "structure_is_from": "the Materials Project"}], "energy_above_that_mixture_meV_per_atom": 62}, "measured": ["Measured on InPO4 (orthorhombic, Cmcm): band gap 4.5 eV.", "Measured on InPO4 (Cmcm): density 4.9 g/cm³.", "Measured on InPO4 (orthorhombic, Cmcm): density 4.9 g/cm³ (298 K).", "Measured on InPO4 (orthorhombic, Cmcm): density 4.828 g/cm³.", "Measured on InPO4 (Cmcm): volume 11.75 Å³/atom (diffraction)."], "structure": {"cell": {"a": 5.217, "c": 7.632}, "sites": [["In", "2a", 0, 0, 0], ["P", "2c", 0, 0.5, 0.25], ["O", "8g", 0.1431, 0.301, 0.138]], "relaxed_in": "r²SCAN", "before_relaxation": {"source": "a calculated one from the Open Quantum Materials Database", "space_group": "I-4", "cell": {"a": 5.004, "c": 7.574}, "sites": [["In", "2a", 0, 0, 0], ["P", "2c", 0, 0.5, 0.25], ["O", "8g", 0.1733, 0.3071, 0.1378]]}}, "notes_on_the_results": {"notes": ["Through its 4 O, In shares corners with 4 P. Through its 4 O, P shares corners with 4 In.", "The formation energy is relative to tetragonal In, black P (measured enthalpies usually start from red P or else from white P, which lies higher) and O₂ molecules.", "The crystal lies 122 meV per atom above another structure of this formula, a measured one (COD 2310636) in space group Cmcm. That structure has a formation energy of −2.253 eV per atom and 12.2 Å³ per atom, and is listed with 12 atoms in its primitive cell. On its own mesh of k-points, that structure's gap is 3.3 eV in r²SCAN.", "The relaxed crystal is itself among the listed phases, one built by analogy with a form of AlPO₄.", "No moments survive from a start with parallel spins.", "The band gap is indirect, from the zone-boundary point k = (0.5, 0.5, 0) to Γ. The least direct gap lies at Γ. Here k is in the reciprocal axes of the conventional cell."]}, "run_times": {"relaxation_and_ground_state": ["The learned potential PET-MAD, first guess at the structure, which DFT may not use (6 atoms): 16 s on 4 vCPUs (AMD EPYC).", "r²SCAN single point, 2 runs (6 atoms): 5 s (5×5×5 k-mesh, spin-polarised) and 6 s (7×7×7 k-mesh) on 4 vCPUs (AMD EPYC).", "r²SCAN relaxation (6 atoms, 5×5×5 k-mesh, 6 steps): 8 s on 4 vCPUs (AMD EPYC).", "r²SCAN single point with band energies, 2 runs (6 atoms, 108 k-points): 5 s (bands at 79 k-points) and 8 s (bands at 16 k-points) on 4 vCPUs.", "Together these used 3.2 vCPU-minutes."]}}